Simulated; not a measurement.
{"series": "Core levels after a step on Si(100)-(2×1), with one H on each dimer atom: a precursor of Si binds at Si–H and loses NMe₂ as HNMe₂", "what_changes": "the rest of the precursor", "about": "These values are gathered from the members' own records, and the series may have further members that aren't given here. A pair of members is compared in the methods that have both. The methods disagree on it if two put it in opposite orders, each by more than any stated margin, and it's otherwise too close to tell if one is within that margin. Signs are counted likewise. A percentage is null where the mean size is within the margin. Agreement between methods doesn't show that they're right.", "quantities": [{"quantity": "Si 2p3/2 binding energy from the clean face's vacuum level, in eV", "methods_and_checks": ["Plane-wave PAW DFT in VASP 6.6.1, as the difference of total energies with and without a core hole, corrected on a surface for the hole's periodic images. Each functional takes the same structure, which r²SCAN+rVV10 in our DFT code relaxed, mostly from a learned potential's proposal. Each element's binding energies are tied to one measured line, so the functionals' agreement on their size shows little, and it's their changes between members that test them. The runs have a frozen core, and on our test molecules r²SCAN's 2p shifts of Al, Si, P and S were on average 6 to 7% larger than all-electron PySCF's, by up to 0.6 eV, and some metals' were off by as large a share or more. A small shift whose initial- and final-state parts nearly cancel can be off by a larger one. A member with unlike atoms of an element gives the sort that its note names. Unless the quantity names an element, that atom can be of another element from one member to the next, as the one that binds comes first. Outside metals each face has its own zero, its vacuum level, so a change of binding energy between faces includes that of their potentials, and spectra wouldn't show it as it stands. Members can differ in their site and coverage, and their own records have the known errors."], "members": [{"member": "SiH(NMe₂)₃", "note": "2p3/2 of Si in C4H13N2Si, bonded to H and 2 N, and to Si of the surface; its sort is unchecked against measurements", "r²SCAN": 104.98, "HSE06": 105.02, "PBEsol": 104.94}, {"member": "SiMe₃(NMe₂)", "note": "2p3/2 of Si in C3H9Si, bonded to 3 C, and to Si of the surface; its sort is unchecked against measurements", "r²SCAN": 104.5, "HSE06": 104.52, "PBEsol": 104.53}], "agreement": {"margin": 0.1, "all methods": {"on_each_member's_sign": {"agree": 2, "disagree": 0}, "on_each_pair's_order": {"agree": 1, "disagree": 0}}, "HSE06 against r²SCAN": {"on_each_member's_sign": {"agree": 2, "disagree": 0}, "on_each_pair's_order": {"agree": 1, "disagree": 0}, "mean_difference": 0.03, "mean_absolute_difference_as_percent_of_the_mean_size": 0.0, "mean_absolute_difference_in_changes_between_members_as_percent_of_their_mean_size": 4.2}, "PBEsol against r²SCAN": {"on_each_member's_sign": {"agree": 2, "disagree": 0}, "on_each_pair's_order": {"agree": 1, "disagree": 0}, "mean_difference": -0.005, "mean_absolute_difference_as_percent_of_the_mean_size": 0.0, "mean_absolute_difference_in_changes_between_members_as_percent_of_their_mean_size": 14.6}}}, {"quantity": "C 1s binding energy from the clean face's vacuum level, in eV", "methods_and_checks": ["Plane-wave PAW DFT in VASP 6.6.1, as the difference of total energies with and without a core hole, corrected on a surface for the hole's periodic images. Each functional takes the same structure, which r²SCAN+rVV10 in our DFT code relaxed, mostly from a learned potential's proposal. Each element's binding energies are tied to one measured line, so the functionals' agreement on their size shows little, and it's their changes between members that test them. The runs have a frozen core, and on our test molecules r²SCAN's 2p shifts of Al, Si, P and S were on average 6 to 7% larger than all-electron PySCF's, by up to 0.6 eV, and some metals' were off by as large a share or more. A small shift whose initial- and final-state parts nearly cancel can be off by a larger one. A member with unlike atoms of an element gives the sort that its note names. Unless the quantity names an element, that atom can be of another element from one member to the next, as the one that binds comes first. Outside metals each face has its own zero, its vacuum level, so a change of binding energy between faces includes that of their potentials, and spectra wouldn't show it as it stands. Members can differ in their site and coverage, and their own records have the known errors."], "members": [{"member": "SiH(NMe₂)₃", "note": "1s of C in C4H13N2Si, bonded to 3 H and N; its sort is unchecked against measurements", "r²SCAN": 290.06, "HSE06": 290.05, "PBEsol": 289.98}, {"member": "SiMe₃(NMe₂)", "note": "1s of C in C3H9Si, bonded to 3 H and Si; its sort is unchecked against measurements", "r²SCAN": 288.67, "HSE06": 288.68, "PBEsol": 288.69}], "agreement": {"margin": 0.1, "all methods": {"on_each_member's_sign": {"agree": 2, "disagree": 0}, "on_each_pair's_order": {"agree": 1, "disagree": 0}}, "HSE06 against r²SCAN": {"on_each_member's_sign": {"agree": 2, "disagree": 0}, "on_each_pair's_order": {"agree": 1, "disagree": 0}, "mean_difference": 0.0, "mean_absolute_difference_as_percent_of_the_mean_size": 0.0, "mean_absolute_difference_in_changes_between_members_as_percent_of_their_mean_size": 1.4}, "PBEsol against r²SCAN": {"on_each_member's_sign": {"agree": 2, "disagree": 0}, "on_each_pair's_order": {"agree": 1, "disagree": 0}, "mean_difference": -0.03, "mean_absolute_difference_as_percent_of_the_mean_size": 0.0, "mean_absolute_difference_in_changes_between_members_as_percent_of_their_mean_size": 7.2}}}, {"quantity": "shift from the substrate's own line, of a surface atom that the species has changed, in eV", "methods_and_checks": ["Plane-wave PAW DFT in VASP 6.6.1, as the difference of total energies with and without a core hole, corrected on a surface for the hole's periodic images. Each functional takes the same structure, which r²SCAN+rVV10 in our DFT code relaxed, mostly from a learned potential's proposal. Each element's binding energies are tied to one measured line, so the functionals' agreement on their size shows little, and it's their changes between members that test them. The runs have a frozen core, and on our test molecules r²SCAN's 2p shifts of Al, Si, P and S were on average 6 to 7% larger than all-electron PySCF's, by up to 0.6 eV, and some metals' were off by as large a share or more. A small shift whose initial- and final-state parts nearly cancel can be off by a larger one. A member with unlike atoms of an element gives the sort that its note names. Unless the quantity names an element, that atom can be of another element from one member to the next, as the one that binds comes first. Outside metals each face has its own zero, its vacuum level, so a change of binding energy between faces includes that of their potentials, and spectra wouldn't show it as it stands. Members can differ in their site and coverage, and their own records have the known errors."], "members": [{"member": "SiH(NMe₂)₃", "note": "2p3/2 of surface Si bonded to 3 Si, and to Si of the species; its sort is unchecked against measurements", "r²SCAN": -0.05, "HSE06": -0.02, "PBEsol": -0.03}, {"member": "SiMe₃(NMe₂)", "note": "2p3/2 of surface Si bonded to 3 Si, and to Si of the species; its sort is unchecked against measurements", "r²SCAN": -0.06, "HSE06": -0.04, "PBEsol": -0.05}], "agreement": {"margin": 0.1, "all methods": {"on_each_member's_sign": {"agree": 0, "disagree": 0, "too_close_to_tell": 2}, "on_each_pair's_order": {"agree": 0, "disagree": 0, "too_close_to_tell": 1}}, "HSE06 against r²SCAN": {"on_each_member's_sign": {"agree": 0, "disagree": 0, "too_close_to_tell": 2}, "on_each_pair's_order": {"agree": 0, "disagree": 0, "too_close_to_tell": 1}, "mean_difference": 0.025, "mean_absolute_difference_as_percent_of_the_mean_size": null, "mean_absolute_difference_in_changes_between_members_as_percent_of_their_mean_size": null}, "PBEsol against r²SCAN": {"on_each_member's_sign": {"agree": 0, "disagree": 0, "too_close_to_tell": 2}, "on_each_pair's_order": {"agree": 0, "disagree": 0, "too_close_to_tell": 1}, "mean_difference": 0.015, "mean_absolute_difference_as_percent_of_the_mean_size": null, "mean_absolute_difference_in_changes_between_members_as_percent_of_their_mean_size": null}}}]}